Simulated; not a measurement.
{"formula": "CaCuScTe2Se", "space_group": "Cmcm", "property": "Seebeck coefficient against doping and temperature", "of": {"carriers": "electrons"}, "method": {"name": "Boltzmann equation at a constant relaxation time, on HSE06's bands with spin–orbit coupling, as our own script fitted them to its levels and r²SCAN's", "program": "The DFT code and BoltzTraP2 26.3.1", "known_error": "In our tests on 16 doped crystals with gaps under 1 eV in r²SCAN, it missed 66 measured coefficients by 20 μV/K in the median, and nine in ten by under 70. Our checks add no k-points between the lines that a note describes, so a value can occasionally be off by several times what they show, above all where many bands cross near an edge, as in a supercell."}, "notes": ["Each mass is that of one parabolic band with as many electrons and the same conductivity or Seebeck coefficient. Those are of the electrons alone, and count the undoped crystal's own among them.", "The values without an axis are for grains of all orientations side by side.", "While one sign of carrier conducts, the coefficient depends on how the relaxation time changes with energy, and not on its length. The second set of values has scattering in proportion to the density of states, which in doped crystals missed measurements by more, nearly always falling short, and sometimes had the wrong sign.", "Doping only moves the Fermi level in the static crystal's bands, which is crude at 10²¹ per cm³. Phonon drag and polarons are left out, and whether the crystal can be so doped or so heated isn't calculated.", "The remaining notes are on the crystal's structure and ground state.", "r²SCAN puts Cu's and Ag's filled d levels too high, so such a compound's gap is typically 0.6 to 1.1 eV too narrow, and can close.", "With spin–orbit coupling a gap in r²SCAN is usually too narrow, so it needn't be nearer the real one than the gap without."], "caution": "Some of these results are doubtful; see the notes after them.", "values": {"net_doping_per_cm3": [1e+18, 1e+19, 1e+20, 1e+21], "seebeck_coefficient_microvolt_per_K": {"300 K": [-421, -230, -81, -30], "600 K": [-518, -323, -148, -56], "900 K": [-485, -384, -201, -77]}, "seebeck_coefficient_with_scattering_by_density_of_states_microvolt_per_K": {"300 K": [-372, -183, -47, -6], "600 K": [-459, -264, -92, -10], "900 K": [-410, -313, -130, -18]}, "seebeck_coefficient_by_axis_microvolt_per_K": {"a": {"300 K": [-423, -232, -84, -37], "600 K": [-525, -329, -157, -68], "900 K": [-512, -397, -216, -90]}, "b": {"300 K": [-421, -229, -78, -5], "600 K": [-510, -314, -134, -15], "900 K": [-446, -361, -174, -29]}, "c": {"300 K": [-416, -225, -77, -19], "600 K": [-509, -314, -138, -35], "900 K": [-452, -368, -184, -55]}}, "conductivity_over_relaxation_time_1e18_per_ohm_m_s": {"300 K": [0.053, 0.52, 4.8, 33], "600 K": [0.049, 0.49, 4.6, 32], "900 K": [0.051, 0.45, 4.2, 31]}, "conductivity_over_relaxation_time_by_axis_1e18_per_ohm_m_s": {"a": {"300 K": [0.086, 0.85, 8.1, 72], "600 K": [0.082, 0.82, 7.9, 71], "900 K": [0.089, 0.79, 7.7, 68]}, "b": {"300 K": [0.043, 0.43, 3.9, 14], "600 K": [0.039, 0.39, 3.5, 14], "900 K": [0.039, 0.33, 3.0, 13]}, "c": {"300 K": [0.029, 0.29, 2.5, 13], "600 K": [0.026, 0.25, 2.3, 12], "900 K": [0.026, 0.22, 2.0, 11]}}, "undoped_seebeck_coefficient_microvolt_per_K": {"600 K": 60, "900 K": 38}, "undoped_seebeck_coefficient_with_scattering_by_density_of_states_microvolt_per_K": {"600 K": 190, "900 K": 72}, "undoped_seebeck_coefficient_by_axis_microvolt_per_K": {"a": {"600 K": -2, "900 K": -31}, "b": {"600 K": 95, "900 K": 122}, "c": {"600 K": 171, "900 K": 109}}, "undoped_conductivity_over_relaxation_time_1e18_per_ohm_m_s": {"600 K": 0.00087, "900 K": 0.025}, "undoped_conductivity_over_relaxation_time_by_axis_1e18_per_ohm_m_s": {"a": {"600 K": 0.0014, "900 K": 0.041}, "b": {"600 K": 0.00072, "900 K": 0.021}, "c": {"600 K": 0.00053, "900 K": 0.014}}, "undoped_carriers_of_each_sign_per_cm3": {"600 K": 8300000000000000.0, "900 K": 2.7e+17}, "fermi_level_above_the_conduction_band_bottom_eV": {"300 K": [-0.06, 0.01, 0.13, 0.43], "600 K": [-0.18, -0.06, 0.1, 0.42], "900 K": [-0.32, -0.14, 0.06, 0.4]}, "conductivity_mass_in_electron_masses": {"300 K": [0.54, 0.54, 0.58, 0.85], "600 K": [0.58, 0.58, 0.61, 0.87], "900 K": [0.63, 0.63, 0.66, 0.92]}, "seebeck_mass_in_electron_masses": {"300 K": [0.57, 0.57, 0.61, 1.0], "600 K": [0.61, 0.61, 0.65, 0.95], "900 K": [0.66, 0.66, 0.7, 0.89]}, "highest_power_factor_over_relaxation_time_1e10_W_per_m_K2_s": {"300 K": 3.4, "600 K": 11, "900 K": 21}, "doping_at_that_power_factor_per_cm3": {"300 K": 4e+19, "600 K": 7e+20, "900 K": 4e+20}, "seebeck_coefficient_at_that_power_factor_microvolt_per_K": {"300 K": -126, "600 K": -68, "900 K": -112}, "with_a_coefficient_of_at_least_100_microvolt_per_K": {"highest_power_factor_over_relaxation_time_1e10_W_per_m_K2_s": {"600 K": 10}, "doping_at_that_power_factor_per_cm3": {"600 K": 2e+20}, "seebeck_coefficient_at_that_power_factor_microvolt_per_K": {"600 K": -100}}, "gap_of_these_bands_eV": 0.84}, "structure": {"cell": {"a": 4.108, "b": 13.896, "c": 10.37}, "sites": [["Ca", "4c", 0, 0.2659, 0.25], ["Cu", "4c", 0, 0.5212, 0.25], ["Sc", "4a", 0, 0, 0], ["Te", "8f", 0, 0.357, 0.5606], ["Se", "4c", 0, 0.9244, 0.25]], "relaxed_in": "r²SCAN", "starting_structure": "a calculated one from the Open Quantum Materials Database"}, "ground_state": {"method": "r²SCAN", "program": "dft", "energy_above_hull_meV_per_atom": 53, "magnetic_order": "none"}, "notes_on_the_results": {"notes": ["The bands are r²SCAN's, corrected by a fit to HSE06's own levels at 36 k-points. Near the edges the fit misses a point that is left out of it by about 5 meV, on average.", "The bands have a gap of 0.84 eV, against a gap of 0.42 eV in r²SCAN with spin–orbit coupling. HSE06 was made self-consistent on a thin k-mesh, which can widen a narrow gap by about 0.05 eV.", "Within 0.3 eV of their bottom, the conduction bands have minima at the zone-boundary point k = (0, 1, 0) (one valley). Here k is in the reciprocal axes of the conventional cell. Valleys with a barrier of under 15 meV between them count as one. Where two bands cross, the interpolation can make the crossing look like a valley.", "The sums count the calculated bands' states within 1.2 eV of the band edges, with BoltzTraP2's limit on the Fermi function's argument (fd._FD_XMAX) set to 60. For the second set, our script finds the mean squared velocity at each energy in bins of 0.005 meV, on up to eight randomly shifted k-meshes.", "BoltzTraP2 interpolated the bands from 307 k-points that symmetry leaves distinct, and misses further points near the edges by about 1 meV. The crystal's lattice planes lie up to 10.4 Å apart, so each k-point near a band edge was put on a line of 12 across the zone, at right angles to those planes. As a check, the sums were repeated with lines of half as many, and with a Fourier series that is smoother from one line to the next, each time with other random shifts. That changes the given tables of Seebeck coefficients and conductivities by 5% or less, with a coefficient's size taken as at least 86 μV/K and at most 500.", "The undoped crystal's own electrons and holes change the coefficient by 10 μV/K or more up to 10¹⁸ per cm³ at 900 K, and the second set's often at heavier doping and lower temperature too. Those values hang on the gap, and on giving electrons and holes the same relaxation time.", "The undoped values hang on the gap, and the coefficient above all on the assumption that electrons and holes have the same relaxation time. At 600 K they hold only for a perfect crystal, since a real one's defects can outnumber so few carriers. At 300 K so few carriers cross the gap that they aren't given.", "The highest power factor is sought among the dopings of 10¹⁷ to 10²¹ per cm³ that give the coefficient the carriers' own sign, and leave the Fermi level within 0.5 eV of the gap. At 600 K its coefficient is under 100 μV/K in size, so the carriers' own conduction of heat would leave a poor thermoelectric."]}, "run_times": {"this_property": ["r²SCAN+SOC single point with band energies, 5 runs (12 atoms, 80 k-points): from 12 s (bands at 6 k-points) to 1.9 min (bands at 79 k-points) on 16 vCPUs, summing to 4.0 min.", "Gaussian-process model of a hybrid's correction to the bands, 3 runs: 1 to 2 s each on 4 vCPUs (AMD EPYC), summing to 4 s.", "HSE06+SOC single point with band energies, 3 runs (12 atoms, 12 k-points, light settings): from 90 s (bands at 9 k-points) to 2.1 min (bands at 12 k-points) on 32 vCPUs (Intel Xeon), summing to 5.7 min.", "r²SCAN+SOC single point with band energies, 2 runs (12 atoms, 80 k-points): 3.3 min (bands at 82 k-points) and 3.9 min (bands at 83 k-points) on 16 vCPUs (Intel Xeon).", "BoltzTraP2, band interpolation and Boltzmann transport, 3 runs (12 atoms, 8 bands): from 6 s to 10 s (both of those: 307 irreducible k-points) on 4 vCPUs, summing to 24 s.", "BoltzTraP2, band interpolation and search for valleys (12 atoms, 8 bands, 148 irreducible k-points): 2 s on 4 vCPUs (AMD EPYC).", "Together these used 6.1 vCPU-hours."]}}